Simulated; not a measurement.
{"formula": "Ca2Ir3ZnGe4", "space_group": "P-4m2", "property": "electric field gradients and quadrupole couplings", "method": {"name": "r²SCAN", "program": "dft", "known_error": "These runs use's own PAW data, which differ from the ground state's."}, "notes": ["The gradients are for atoms at rest. Vzz is the tensor's principal value of largest size. A coupling is the size of eQVzz/h, for the isotope's tabulated quadrupole moment Q (Stone, IAEA, INDC(NDS)-0833, 2021). A site's number counts its element's sites in the structure's order.", "Spin–orbit coupling is left out, which can move the gradients at and beside Ir. In our tests it moved some heavy elements' by next to nothing, and Bi's in Bi₂Se₃ by over half."], "caution": "Some of these results are doubtful; see the notes after them.", "structure": {"cell": {"a": 4.181, "c": 10.412}, "sites": [["Ca", "2g", 0, 0.5, 0.2533], ["Ir", "1a", 0, 0, 0], ["Ir", "2g", 0, 0.5, 0.627], ["Zn", "1b", 0.5, 0.5, 0], ["Ge", "1c", 0.5, 0.5, 0.5], ["Ge", "1d", 0, 0, 0.5], ["Ge", "2g", 0, 0.5, 0.8621]], "relaxed_in": "r²SCAN", "starting_structure": "a calculated one from the Alexandria database"}, "values": {"sites": {"Ca": {"Vzz_1e21_V_per_m2": 1.54, "asymmetry": 0.36, "isotope": "43Ca", "quadrupole_coupling_size_MHz": 1.52, "highest_NQR_line_MHz": 0.322}, "Ir1": {"Vzz_1e21_V_per_m2": -6.37, "asymmetry": 0.0, "Vzz_axis": "along c", "isotope": "191Ir", "quadrupole_coupling_size_MHz": 126, "highest_NQR_line_MHz": 62.8}, "Ir2": {"Vzz_1e21_V_per_m2": -10.6, "asymmetry": 0.44, "Vzz_axis": "along c (towards a neighbouring Ge)", "isotope": "191Ir", "quadrupole_coupling_size_MHz": 208, "highest_NQR_line_MHz": 108}, "Zn": {"Vzz_1e21_V_per_m2": 2.23, "asymmetry": 0.0, "isotope": "67Zn", "quadrupole_coupling_size_MHz": 6.59, "highest_NQR_line_MHz": 1.98}, "Ge1": {"Vzz_1e21_V_per_m2": -5.21, "asymmetry": 0.0, "isotope": "73Ge", "quadrupole_coupling_size_MHz": 24.7, "highest_NQR_line_MHz": 4.12}, "Ge2": {"Vzz_1e21_V_per_m2": -5.28, "asymmetry": 0.0, "isotope": "73Ge", "quadrupole_coupling_size_MHz": 25.0, "highest_NQR_line_MHz": 4.17}, "Ge3": {"Vzz_1e21_V_per_m2": 4.56, "asymmetry": 0.47, "isotope": "73Ge", "quadrupole_coupling_size_MHz": 21.6, "highest_NQR_line_MHz": 3.54}}}, "ground_state": {"method": "r²SCAN", "program": "dft", "energy_above_hull_meV_per_atom": 86, "magnetic_order": "none"}, "notes_on_the_results": {"notes": ["By Löwdin's projections in the DFT code, Ir1's d orbitals hold 8.20 electrons, and dxy + dx²−y² − (dxz + dyz)/2 − dz² is −0.04, with z along the axis of Vzz; Ir2's d orbitals hold 8.17 electrons, and dxy + dx²−y² − (dxz + dyz)/2 − dz² is −0.01, with z along the axis of Vzz. These counts move charge from anions to cations, so they compare only between sites with like neighbours, and to about 0.03 electron. A positive imbalance makes Vzz more positive, but uneven p orbitals, which aren't counted, often outweigh it.", "The gradient at Ir1 and Ir2 is less sure than the known error says.", "At Ca, Zn, Ge1, Ge2 and Ge3, a coarser mesh of k-points may change the gradient by up to a quarter, or by 0.04 × 10²¹ V/m² where it is small."]}, "run_times": {"this_property": ["r²SCAN single point with electric field gradients (10 atoms, 2,250 k-points): 1.7 min on 4 vCPUs (Intel Xeon).", "r²SCAN single point with electric field gradients on a coarser k-mesh as a check (10 atoms, 968 k-points): 45 s on 4 vCPUs (Intel Xeon).", "r²SCAN single point (10 atoms, 486 k-points): 42 s on 4 vCPUs (Intel Xeon).", "Together these used 12 vCPU-minutes."]}}